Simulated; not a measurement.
{"formula": "KMnF3", "space_group": "Pm-3m", "property": "the elastic constants, and the bulk, shear and Young's moduli", "method": {"name": "small strains, starting from the crystal as relaxed in r²SCAN+rVV10", "program": "our DFT code", "run_in": "r²SCAN+rVV10", "as_run": ["Our DFT code strained the relaxed crystal, in r²SCAN+rVV10."], "in_general": "The cell is strained slightly along each independent direction, its atoms are relaxed, and the elastic constants are read from the stresses, in the ground state's own method and magnetic order. The moduli are Hill's means for a dense polycrystal at 0 K. They say how a perfect crystal gives at first, and nothing of when it yields or breaks. Our DFT code, VASP or ABINIT gives the forces and stresses, and our own scripts fit the constants to them. Outside our DFT code they also relax the atoms, and they correct VASP's stress for its cutoff."}, "notes": ["Our DFT code strained the relaxed crystal, in r²SCAN+rVV10."], "values": {"bulk_modulus_in_GPa": 73, "shear_modulus_in_GPa": 32, "Young's_modulus_in_GPa": 83}, "structure": {"cell": {"a": 4.167}, "sites": [["K", "1a", 0, 0, 0], ["Mn", "1b", 0.5, 0.5, 0.5], ["F", "3c", 0, 0.5, 0.5]], "relaxed_in": "r²SCAN+rVV10", "starting_structure": "a measured one from the Crystallography Open Database"}, "notes_on_the_results": {"notes": ["Elastic constants in GPa (atoms relaxed under strains of about 1%): C₁₁ = 133, C₁₂ = 42.6, C₄₄ = 25.1.", "A polycrystal, by Hill's mean: bulk modulus 72.7 GPa, shear modulus 31.8 GPa, Young's modulus 83.4 GPa, Poisson's ratio 0.31."]}, "run_times": {"this_calculation": ["Our DFT code, r²SCAN+rVV10 relaxation in a fixed cell for the elastic constants, 2 runs (10 atoms, 5×5×5 k-mesh, spin-polarised, 1 step): 9 s each on 16 vCPUs (Intel Xeon).", "Our DFT code, r²SCAN+rVV10 relaxation in a fixed cell for the elastic constants (10 atoms, 5×5×5 k-mesh, spin-polarised, 1 step): 5 s on 4 vCPUs (AMD EPYC).", "Together these used 5.1 vCPU-minutes."]}}